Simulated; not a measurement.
{"formula": "FeNb4C2S4", "space_group": "P2/m", "property": "magnetic ground state among collinear orders", "method": {"name": "r²SCAN", "program": "dft", "known_error": "On metals of V to Ni other than oxides and halides in our tests, it told rightly whether a magnet has a net moment or is an antiferromagnet in 82 of 96, made strong magnets' net moments 14% too large on average, and gave moments to 13 of 22 that have no magnetic order. Its competing phases and elements may have used any of our builds. Put on one zero, their energies agreed within 0.13 meV per atom in nine of ten, but about one magnetic run in fifty ended in another state."}, "notes": ["The moments are spins alone, and a site's is that within a sphere whose radius is about 0.4 of its atom's shortest bond.", "A label such as Nb1 counts that element's sites, in the structure's order.", "Plain r²SCAN's moments in the antiferromagnetic metals that we tested were about right where the measured ones are large, but 1 to 2 μB too high where those are about 2 μB or less. Plain r²SCAN also gives moments, small or large, to many metals that have no magnetic order.", "r²SCAN puts the magnetic metals Cr, Fe and Co too low in energy beside many of their compounds, so this crystal's energy above the hull may be too high."], "caution": "Some of these results are doubtful; see the notes after them.", "structure": {"cell": {"a": 5.755, "b": 3.317, "c": 8.817, "beta": 101.89}, "sites": [["Fe", "1a", 0, 0, 0], ["Nb", "2m", 0.1199, 0, 0.3688], ["Nb", "2n", 0.3715, 0.5, 0.6326], ["C", "1f", 0, 0.5, 0.5], ["C", "1g", 0.5, 0, 0.5], ["S", "2m", 0.271, 0, 0.8251], ["S", "2n", 0.2314, 0.5, 0.1729]], "relaxed_in": "r²SCAN", "starting_structure": "a calculated one from the Materials Project"}, "values": {"magnetic_order": "antiferromagnetic", "kind_of_order_is_decided_in_this_method": true, "net_moment_μB_per_formula_unit": 0.0, "site_moments_μB": {"Fe": [3.17, -3.17], "Nb1": [0.07, -0.07], "S1": [0.04, -0.04], "S2": [0.06, -0.06]}, "list_of_orders": [{"order": "spins opposed in none of the Fe–Fe pairs at 3.33 Å, all at 5.75 Å and all at 8.82 Å", "energy_meV_per_magnetic_atom": -6.8}, {"order": "the ground state's order (spins opposed in none of the Fe–Fe pairs at 3.33 Å, none at 5.75 Å and all at 8.82 Å)", "energy_meV_per_magnetic_atom": -2.3}, {"order": "parallel spins", "energy_meV_per_magnetic_atom": 0}, {"order": "spins opposed in half of the Fe–Fe pairs at 3.33 Å, none at 5.75 Å and all at 8.82 Å", "energy_meV_per_magnetic_atom": 28}, {"order": "spins opposed in all of the Fe–Fe pairs at 3.33 Å, all at 5.75 Å and all at 8.82 Å", "energy_meV_per_magnetic_atom": 34}]}, "ground_state": {"method": "r²SCAN", "program": "dft", "energy_above_hull_meV_per_atom": 18}, "notes_on_the_results": {"notes": ["By their coarse meshes of k-points, the list's energies can be several meV off.", "Spins are parallel out to 8.78 Å, and opposed in all of the Fe–Fe pairs at 8.82 Å and in all at 9.42 Å. The spins form alternating (001) layers, 8.6 Å apart.", "This is the lowest state found from 11 collinear starts. The list's distances and energies, per Fe, are from rougher runs with fewer k-points, on the structure relaxed from parallel spins. With the two compared states relaxed and with the full k-points, this state lies 9.6 meV per Fe below parallel spins. The order that is lowest in the list was relaxed too, and ended clearly higher. The list leaves out further states, from +29 up."]}}